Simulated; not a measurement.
{"property": "capture of carriers at a defect's level", "host": "wurtzite AlN", "formula": "AlN", "space_group": "P6_3mc", "defect": "C on a site of N next to Ga on a site of Al", "symbol": "C_N–Ga_Al", "level": "(0/-1)", "series": ["Capture at the levels of C_N–Ga_Al in wurtzite AlN", "Capture at the (0/-1) level of C_N in wurtzite AlN, alone and with a neighbouring defect", "Capture at the (0/-1) level of Ga_Al in wurtzite AlN, alone and with a neighbouring defect"], "method": "Every value is calculated by DFT, and not measured, in our plane-wave PAW DFT code. Each is under its method's name: the screened hybrid HSE06; DD-r²SCAN, which is r²SCAN with a share of 1/ε∞ = 0.236 of unscreened exact exchange; the middle-range hybrid HISS; or plain r²SCAN, whose gap is too narrow. The cell has 160 sites, on r²SCAN's lattice, with one mean-value k-point and smooth cutoffs centred on 480 eV (HSE06 and HISS) and 510 eV (DD-r²SCAN and r²SCAN). Each charge's start came from a search of many sites, shapes and spins in r²SCAN and HSE06, on an earlier build. HSE06 relaxed those starts. To find two states that a downhill path joins, one charge's structure is then given the other charge and relaxed. Each method relaxed both states at those spins, and followed each along the line through the minima, with closed shells kept unpolarised. Lower electronic states were searched for at both minima's structures, and not at the other points. The points take a looser SCF tolerance than the default, which moved a test's energy by under 0.2 meV. Where the carrier leaves its orbital on the defect, the difference of the two curves is extended as a straight line. Levels have Kumagai and Oba's correction (Phys. Rev. B 89, 195205), and count from that method's own band edges. The ions beyond the cell are added, as a second vibration that a point charge displaces, to the relaxation energies, Huang–Rhys factors, light, barriers and cross-sections. Cross-sections follow Alkauskas, Yan and Van de Walle (Phys. Rev. B 90, 075202), on each method's anharmonic curves. All take HSE06's electron–phonon coupling with the bands within 26 meV of the edge, uncorrected for the cell's charge, and a point charge's Sommerfeld factor at HSE06's harmonic mean mass. That analysis is by our own code. There is no spin–orbit coupling, dispersion term, vibrational entropy or narrowing of the gap by vibrations.", "lab_check": {"result": "This kind missed most of the marks that were set before it was compared with measurements. Only its levels passed. The figures are HSE06's, mostly for Si, Ge and GaN, and no gate oxide or silicon nitride was checked.", "levels": "Passed in HSE06 and DD-r²SCAN, and missed in the other two. 55 of 57 were found, and missed by 0.13 eV on average (10% of the gap), and by up to 0.67. DD-r²SCAN's missed by 0.13, HISS's by 0.18 and r²SCAN's by 0.28. Differences within a host missed by 0.14 eV, which is 90% of their mean size, though those over 0.2 eV had the right sign in 93% of pairs. The only three in oxides (Ga₂O₃ and ZnO) were all about 0.4 eV too shallow (34 to 71% of their depth). HSE06's gaps of GaN and AlN are 8% too narrow, and the other hybrids' 5 to 16% too wide. Oxides' gaps may be further off.", "relaxation_energies": "Missed. 20 were too large by 0.17 eV on average (53% of the measured mean), as an offset and not a factor, and the other hybrids' were larger still. In GaN about 0.07 eV of that comes from how the measured ones are defined. Changes within a host were good to 28%, and those over 0.1 eV had the right sign in 96% of pairs. Ten phonon energies were 37% too low, largely as they leave out the ions beyond the cell.", "light": "Missed. All 16 energies were too low, by 0.45 eV on average (17%; DD-r²SCAN's missed by 12% and HISS's by 11%) and by up to 1.3 in ZnO, though changes over 0.2 eV within a host all had the right sign. Ten widths in GaN were within 11% on average, but their order was unreliable.", "cross_sections": "Missed badly. 30 of 44 got a value. The 16 that release under three times their relaxation energy were off by a median factor of 10, and by up to 10⁵. The other 14 were off by a median factor of about 6,000, and by up to 10¹⁰ or more, nearly all too low, as were all 7 at attractive centres.", "barriers": "Missed. The cross-sections' own had a value for only 11, which missed by 0.02 eV on average, or as much as their size. Of the 16 classical barriers on the curves, 8 were under 0.1 eV, and the rest were 0.12 to 2.3 eV. So a high barrier or a small cross-section here doesn't show that the real capture is slow."}, "known_error": "A random sample, of 69 levels of 25 defects, was repeated in HSE06 in a cell about twice as large, at one k-point. In gaps over 2 eV the levels moved by 0.3% of the gap on average, the relaxation energies by 1.5% of their mean and the barriers by 5% of theirs. In narrower gaps those were 1.3%, 7% and 27%, the last mostly in a few cases. Cross-sections typically moved under twofold, but at worst by over 10⁵ (in Ge). By the later, fuller set of those repeats, about one in nine distances between the minima, and one in seven Huang–Rhys factors, moved by 10% or more. Searching 26 crossings in all coordinates changed their barriers by about 20% of their mean, and lowered 5 by over 0.1 eV. In a small cell, VASP's HSE06 repeated 172 sums of the two relaxation energies to 0.3% of their mean in the wider gaps, and to 0.5% in the narrower. In one more it ended in another electronic state, and was 55% higher. A barrier that rests on an extended curve is rough. Searching 61 defects again, with three times the random moves, found a lower state at 7 of their 183 stable charges (4%).", "definitions": "Q is the mass-weighted distance along the straight line from the higher charge's minimum (x = 0) to the lower's (x = 1). A charge's relaxation energy is its energy at the other's structure above its own minimum. Its phonon energy is from the cell's curvature along Q about that minimum, and its Huang–Rhys factor counts the phonons in its relaxation. A barrier on the curves is the least classical energy at which the two states meet, with the carrier at its band's edge. Tunnelling or a crossing off the line can make a real activation energy far lower, and a repulsive centre's field adds to it. Marcus's is (released − λ)²/4λ, for the mean relaxation energy λ, where the two are within twofold. A capture is inverted if it releases more than the final charge's relaxation energy. Light's energies are vertical ones, between the level and that band's edge. They're given where they lie in the gap and both charges keep the carrier on the defect, and don't show that it glows. A width is at half height, for a Gaussian. It takes one vibration along the line for all those in the cell, and so is narrower than they would give wherever soft and stiff ones both take part. A cross-section is for direct capture by many phonons alone, into one final structure, and is the coefficient over √(3kT/m), with the density-of-states mass. It leaves out capture through excited or hydrogen-like states, other vibrations, Auger capture and light, so a real one can be far larger. The carrier is taken to be in its band, though many oxides trap holes by themselves. A host's atom between the sites, with an empty site beside it, has sometimes just swung aside by about 1 Å, with its bonds whole. A small v is a vacancy.", "notes_with_values_in_HSE06_unless_they_name_another_method": ["Some of these results are doubtful; see the notes after them."], "band_gap_eV": {"HSE06": 5.59, "DD-r²SCAN": 6.65, "HISS": 6.62, "r²SCAN": 4.91}, "level_above_valence_band_eV": {"HSE06": 1.66, "DD-r²SCAN": 2.22, "HISS": 2.15, "r²SCAN": 1.21}, "distance_between_the_minima_u½Å": {"HSE06": 1.17, "DD-r²SCAN": 1.2, "HISS": 1.2, "r²SCAN": 1.12}, "longest_move_of_an_atom_Å": {"HSE06": 0.09, "DD-r²SCAN": 0.1, "HISS": 0.1, "r²SCAN": 0.08}, "part_of_each_relaxation_energy_from_ions_beyond_the_cell_eV": 0.2, "states": [{"charge": 0, "net_spin_μB": 1, "structure_in_HSE06": "One C lies on a 4-fold site of N, with 1 Ga at 1.93 Å and 3 Al at 1.94 to 2.05 Å. One Ga lies on a 4-fold site of Al, with 1 C at 1.93 Å and 3 N at 1.95 to 1.96 Å. Those two atoms are 1.93 Å apart.", "relaxation_energy_eV": {"HSE06": 0.72, "DD-r²SCAN": 0.78, "HISS": 0.82, "r²SCAN": 0.65}, "phonon_energy_meV": {"HSE06": 56, "DD-r²SCAN": 58, "HISS": 59, "r²SCAN": 55}, "Huang_Rhys_factor": {"HSE06": 11.0, "DD-r²SCAN": 12.0, "HISS": 12.0, "r²SCAN": 9.9}}, {"charge": -1, "net_spin_μB": 0, "structure_in_HSE06": "One C lies on a 4-fold site of N, with 3 Al at 1.89 to 1.91 Å and 1 Ga at 1.90 Å. One Ga lies on a 4-fold site of Al, with 1 C at 1.90 Å and 3 N at 1.97 to 1.99 Å. Those two atoms are 1.90 Å apart.", "relaxation_energy_eV": {"HSE06": 0.79, "DD-r²SCAN": 0.85, "HISS": 0.89, "r²SCAN": 0.74}, "phonon_energy_meV": {"HSE06": 62, "DD-r²SCAN": 63, "HISS": 65, "r²SCAN": 61}, "Huang_Rhys_factor": {"HSE06": 11.0, "DD-r²SCAN": 12.0, "HISS": 12.0, "r²SCAN": 11.0}}], "electron_capture": {"reaction": "C_N–Ga_Al(0) + e⁻ → C_N–Ga_Al(-1)", "centre": "neutral", "energy_released_eV": {"HSE06": 3.93, "DD-r²SCAN": 4.43, "HISS": 4.47, "r²SCAN": 3.7}, "barrier_on_the_curves_eV": {"HSE06": "over 2.5", "DD-r²SCAN": "over 2.5", "HISS": "over 2.5", "r²SCAN": "over 2.5"}, "Marcus's_barrier_eV": {"HSE06": "over 2.5", "DD-r²SCAN": "over 2.5", "HISS": "over 2.5", "r²SCAN": "over 2.5"}, "emitted_light_eV": {"HSE06": 3.14, "DD-r²SCAN": 3.58, "HISS": 3.58, "r²SCAN": 2.96}, "its_width_at_0_K_eV": {"HSE06": 0.57, "DD-r²SCAN": 0.59, "HISS": 0.61, "r²SCAN": 0.56}, "absorbed_light_that_frees_the_carrier_eV": {"HSE06": 4.65, "DD-r²SCAN": 5.21, "HISS": 5.29, "r²SCAN": 4.34}, "doubts_on_the_cross_section": "In HSE06 the capture releases over three times its relaxation energy, where one vibration gives far too little, and other routes usually take over.", "direct_multiphonon_cross_section_at_300_K_cm²": {"HSE06": "under 1e-24", "DD-r²SCAN": "under 1e-24", "HISS": "under 1e-24", "r²SCAN": "under 1e-24"}, "in_HSE06": {"coupling_eV_per_u½Å": 0.01, "coupling_taken_at": "C_N–Ga_Al(-1)", "Sommerfeld_factor_at_300_K": 1.0}}, "hole_capture": {"reaction": "C_N–Ga_Al(-1) + h⁺ → C_N–Ga_Al(0)", "centre": "attractive", "energy_released_eV": {"HSE06": 1.66, "DD-r²SCAN": 2.22, "HISS": 2.15, "r²SCAN": 1.21}, "barrier_rests_on_an_extended_curve_in": "HSE06, DD-r²SCAN, HISS and r²SCAN", "Marcus's_barrier_eV": {"HSE06": 0.27, "DD-r²SCAN": 0.61, "HISS": 0.49, "r²SCAN": 0.1}, "emitted_light_eV": {"HSE06": 0.94, "DD-r²SCAN": 1.44, "HISS": 1.33, "r²SCAN": 0.56}, "its_width_at_0_K_eV": {"HSE06": 0.52, "DD-r²SCAN": 0.55, "HISS": 0.57}, "absorbed_light_that_frees_the_carrier_eV": {"HSE06": 2.45, "DD-r²SCAN": 3.07, "HISS": 3.04, "r²SCAN": 1.95}, "doubts_on_the_cross_section": "An attractive centre often captures much faster through its hydrogen-like states. A value over 2.7e-14 cm² passes what s-wave scattering allows at 300 K, so it only shows that the capture is very fast.", "direct_multiphonon_cross_section_at_300_K_cm²": {"HSE06": 1.7e-15, "DD-r²SCAN": 8.5e-18, "HISS": 5.4e-17, "r²SCAN": 4e-14}, "its_range_among_the_hybrids_in_decades": 2.3, "in_HSE06": {"coupling_eV_per_u½Å": 0.082, "coupling_taken_at": "C_N–Ga_Al(0)", "Sommerfeld_factor_at_300_K": 16.0, "coefficient_at_300_K_cm³_per_s": 1.6e-08, "cross_section_cm²": {"150 K": 2.4e-15, "450 K": 2e-15}, "its_activation_energy_near_300_K_eV": 0.0}}, "agreement_between_methods": {"the_level_lies": {"in the gap's lower half": "HSE06, DD-r²SCAN, HISS and r²SCAN"}, "the_lower_barrier_on_the_curves_is": {"the hole's": "HSE06, DD-r²SCAN, HISS and r²SCAN"}, "the_electron's_capture_is": {"inverted": "HSE06, DD-r²SCAN, HISS and r²SCAN"}, "the_hole's_capture_is": {"inverted": "HSE06, DD-r²SCAN, HISS and r²SCAN"}, "range_of_λ_among_the_hybrids_as_percent_of_its_mean": 12}, "atoms_in_HSE06": {"orbital_that_takes_the_carrier": "By Löwdin's projections at x = 0.5 and one k-point, which can make like atoms differ, it has 54% on C1 (mostly p), 9% on Al3 (mostly p) and 5% on N4 (mostly p), and 4% on the half of the atoms that is furthest from the defect.", "bonds_and_near_distances_that_change_most_Å_from_0_to_-1": ["Al3–C1 2.047 → 1.908", "Al2–C1 1.949 → 1.887", "Al1–C1 1.938 → 1.888", "Al3–N6 1.867 → 1.916", "Al3–N5 1.874 → 1.916", "Al2–N7 1.874 → 1.913"], "columns": "atom | place at x = 0, in Å from the defect's middle | move to x = 1, in Å | moments at x = 0 and 1, in μB | Bader charges likewise", "nearest_atoms": ["C1 | -0.80 0.47 -0.28 | -0.03 0.00 -0.05 | 0.50 0.00 | -2.19 -2.71", "Ga1 | 0.80 -0.47 0.28 | -0.06 0.03 -0.02 | 0.03 0.00 | 1.58 1.55", "Al1 | -0.78 2.34 0.24 | -0.01 -0.07 0.02 | 0.04 0.00 | 2.46 2.45", "N1 | 2.38 0.47 -0.36 | 0.00 0.00 0.00 | 0.00 0.00 | -2.29 -2.31", "Al2 | -2.42 -0.50 0.22 | 0.05 0.05 0.04 | 0.05 0.00 | 2.46 2.45", "N2 | 0.78 -2.31 -0.35 | 0.00 0.00 -0.01 | 0.00 0.00 | -2.29 -2.31", "N3 | 0.78 -0.46 2.24 | 0.00 0.00 0.00 | 0.02 0.00 | -2.29 -2.32", "Al3 | -0.83 0.46 -2.32 | 0.03 0.00 0.09 | 0.10 0.00 | 2.45 2.45", "N4 | -2.35 -0.45 2.13 | -0.03 -0.01 0.05 | 0.05 0.00 | -2.45 -2.49", "N5 | -0.80 2.26 -2.84 | 0.00 0.01 -0.03 | 0.03 0.00 | -2.47 -2.49", "N6 | -2.37 -0.46 -2.85 | 0.01 0.00 -0.02 | 0.02 0.00 | -2.48 -2.49", "N7 | -2.37 -2.28 -0.35 | 0.00 0.02 0.01 | 0.00 0.00 | -2.49 -2.49"]}, "curves_in_HSE06": {"columns": "x | Q in u½Å | the cell's energy in eV above its own minimum, of C_N–Ga_Al(0) | of C_N–Ga_Al(-1). Brackets mark a point that the curve leaves out, as one charge's electrons are changing their state there or before it, and a dash one that wasn't obtained.", "points": ["-2.32 | -2.72 | 2.589 | 5.786", "-1.68 | -1.97 | 1.392 | 3.915", "-1.09 | -1.28 | 0.594 | 2.450", "-0.52 | -0.61 | 0.138 | 1.335", "0.00 | 0.00 | 0.000 | 0.592", "0.25 | 0.29 | 0.032 | 0.337", "0.50 | 0.59 | 0.129 | 0.152", "0.75 | 0.88 | 0.292 | 0.038", "1.00 | 1.17 | 0.518 | 0.000", "1.48 | 1.73 | (1.060) | 0.146", "1.96 | 2.30 | – | 0.610", "2.45 | 2.86 | – | 1.412", "2.94 | 3.44 | – | 2.615"]}, "host_crystal": {"primitive_cell_Å": ["3.1071 0.0000 0.0000", "-1.5536 2.6908 0.0000", "0.0000 0.0000 4.9789"], "supercell_matrix": [[-4, 0, 0], [1, -2, 2], [2, 5, 0]], "nearest_image_Å": 12.4, "means_over_directions_in_r²SCAN": {"optical_permittivity": 4.24, "static_permittivity": 8.23, "mean_longitudinal_optical_phonon_meV": 113}, "masses_of_one_band_and_valley_in_HSE06": {"electron": {"density_of_states": 0.3, "harmonic_mean": 0.3}, "hole": {"density_of_states": 1.6, "harmonic_mean": 0.64}}}, "notes_on_the_results": {"notes_with_values_in_HSE06_unless_they_name_another_method": ["This C_N–Ga_Al(-1) lies 0.02 eV above the lowest that was found at that charge. The level between the two charges' lowest states is at 1.64 eV from the valence band's edge."]}, "run_times": ["HSE06 relaxation and search for lower electronic states in our DFT code, 3 runs (160 atoms): 18 to 27 s each on one H100.", "HSE06 in our DFT code: both charges' relaxations, the points of both curves, and the searches for lower electronic states (160 atoms): 134 s on one H100.", "HSE06 relaxation of the perfect supercell, and band edges in the primitive cell, in our DFT code (160 atoms): 16 s on one H200.", "HSE06 electron–phonon couplings with the band edges in our DFT code (160 atoms): 87 s on one H100.", "DD-r²SCAN in our DFT code: both charges' relaxations, the points of both curves, and the searches for lower electronic states (160 atoms): 182 s on one H100.", "DD-r²SCAN relaxation of the perfect supercell, and band edges in the primitive cell, in our DFT code (160 atoms): 17 s on one H200.", "HISS in our DFT code: both charges' relaxations, the points of both curves, and the searches for lower electronic states (160 atoms): 214 s on one H100.", "HISS relaxation of the perfect supercell, and band edges in the primitive cell, in our DFT code (160 atoms): 34 s on one H200.", "r²SCAN in our DFT code: both charges' relaxations, the points of both curves, and the searches for lower electronic states (160 atoms): 475 s on 32 vCPUs (Intel Xeon 6975P-C).", "r²SCAN relaxation of the perfect supercell, and band edges in the primitive cell, in our DFT code (160 atoms): 12 s on one H200."]}